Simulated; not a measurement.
{"material": "amorphous SiO₂/largely crystalline HfO₂ with an oxide layer of 75% Nb and 25% Mg", "family": "dipole layers between amorphous silica and largely crystalline hafnia", "design": {"dopant": "Mg", "codopant": "Nb", "share": 75}, "added_cations_1e14_per_cm2": {"Mg": 1.81, "Nb": 5.44}, "method": "Learned potentials made this structure. NEP89 quenched the two films, and PET-MAD relaxed them, and then, with every mass set to 25 u, melted the middle of the stack at 5000 K, held it at 3200 K for 4.5 ps, cooled it to 1400 K in 9 ps and then to 100 K, and relaxed it. r²SCAN at 500 eV (PAW, Γ point, dipole correction) then relaxed it for up to 12 steps, towards 0.12 eV/Å. Atoms tagged 0 stayed where the potentials put them, and those tagged 2 moved as one body. The undoped stacks' and crystalline oxides' values were calculated beforehand in the DFT code, with the same PAW files. A threshold shift is the vacuum step of a blank, which is the same stack with a layer of HfO₂, less this stack's.", "check_against_measurements": "This method missed its check: for six elements, differences between mean shifts were 0.32 V off, where 0.25 was allowed and predicting no change gives 0.44. That supports a large change's direction, and not its size. The other quantities are unchecked. No measured shift was compared for Nb.", "limits": "There is no silicon channel, gate metal or fixed charge, and the layer was put at the interface by hand. The potentials have no explicit long-range electrostatics. PET-MAD's energies favour large dipoles more than r²SCAN's do, so it probably exaggerates differences between layers. The slab's free faces can set its gap. The melt's height is fixed by an assumed volume for each oxide, which the added thickness mostly repeats.", "note": "This is one small glass. Its step scatters from glass to glass by 0.6 to 1.2 V, depending on the layer, so only the mean of many is a prediction. A state's shares are as the DFT code divides it among the atoms, and another division would give other shares.", "zero_of_the_shifts": "The blank only adds HfO₂ to HfO₂, which should shift nothing, yet its vacuum step lies 0.26 ± 0.05 V from that of the stack with no layer, for an unknown cause. So the zero of these shifts is unsure by about that much, and those from the blank were mostly more negative than the measured ones. This layer's mean shift is negative from the blank and positive from the stack with no layer, so the calculation doesn't show which way it moves a threshold.", "threshold_shift_of_all_cells_V": {"mean": -0.23, "standard_error": 0.07, "cells": 128, "mean_from_the_stack_with_no_layer": 0.035}, "r2SCAN": {"vacuum_step_hafnia_less_silica_eV": -1.73, "slab_gap_eV": 3.415, "highest_filled_state_shares": {"Si": 0.0, "O": 0.95, "Hf": 0.05, "Nb": 0.0, "Mg": 0.0}, "lowest_empty_state_shares": {"Si": 0.01, "O": 0.33, "Hf": 0.03, "Nb": 0.63, "Mg": 0.0}, "threshold_shift_V": 0.125, "largest_force_left_eV_per_angstrom": 0.109, "dopants": {"Mg": {"effective_coordination_number": 3.92, "oxygen_bond_angstrom": 1.975, "share_of_its_oxygens_on_Si": 0.14, "share_of_its_oxygens_on_Hf": 0.57}, "Nb": {"effective_coordination_number": 4.35, "oxygen_bond_angstrom": 1.895, "share_of_its_oxygens_on_Si": 0.29, "share_of_its_oxygens_on_Hf": 0.38}}, "Si_O_Si_bridges": 44, "oxygens_on_one_Si": 8, "O_O_bonds": 0}, "structure_from_the_learned_potentials": {"cell_angstrom": [10.5, 10.5, 30.0], "elements": "Si Si O O Si O O Si O Si Si Si O O O O Si Si O O O O Si O O O O O Si O Si O O O O O Si O Si O Si O O O O O O O O O Si O Si Si Si Si O Si O O O O O Si Si O O O O O O Si O Hf O Hf O O O O O O O O O Hf O Hf Hf O O O O O O Hf Hf O Hf Hf O O O O O O Hf Hf O Hf Hf Hf O O Hf O Hf O O Hf O Hf O O Hf Hf O Hf O O O O O O Hf O O O O Hf O Hf O O O Nb O O O O O O Nb Nb O O Nb O Mg O O O O O O Nb Nb Mg O", "tags": "0110000100011010001011010101101001010110101110000001011100011110110101012221211111212112122112121111211222211121222122222222121122211122112211111111111111111111111111111", "positions_angstrom": [[4.136, 7.156, 6.653], [6.004, 8.559, 11.656], [7.728, 3.213, 11.765], [8.192, 3.64, 8.972], [0.783, 10.255, 6.305], [3.46, 0.611, 9.338], [5.888, 6.121, 8.872], [3.454, 5.527, 12.706], [10.328, 5.417, 8.25], [1.398, 2.364, 6.799], [1.23, 7.497, 6.224], [6.844, 4.497, 15.703], [7.435, 7.853, 11.258], [1.045, 3.868, 6.375], [2.61, 2.845, 10.373], [9.166, 0.664, 9.17], [3.33, 0.616, 7.73], [4.938, 7.411, 9.269], [6.765, 3.65, 14.31], [4.761, 0.127, 7.191], [9.123, 10.076, 12.132], [5.84, 3.809, 16.81], [5.347, 4.935, 7.85], [3.516, 0.829, 11.857], [4.253, 4.158, 8.759], [4.84, 7.627, 10.892], [7.31, 9.97, 7.406], [1.116, 6.261, 10.283], [8.789, 7.048, 10.972], [4.71, 5.647, 6.534], [8.626, 3.815, 10.531], [0.608, 2.029, 8.18], [0.932, 1.259, 5.67], [1.039, 0.798, 10.495], [3.703, 7.352, 8.212], [2.751, 4.462, 13.743], [5.804, 9.42, 7.475], [5.169, 2.397, 10.631], [1.15, 4.358, 14.001], [8.168, 1.87, 7.025], [10.42, 1.612, 9.609], [9.794, 10.191, 6.902], [1.427, 6.182, 17.587], [5.826, 10.152, 11.276], [2.269, 6.648, 12.475], [0.265, 6.257, 5.781], [1.03, 7.616, 7.854], [5.348, 8.243, 6.407], [2.071, 10.156, 7.324], [5.714, 8.797, 8.978], [7.937, 3.423, 7.398], [9.978, 2.886, 10.524], [8.584, 0.428, 7.649], [2.597, 1.229, 10.568], [4.06, 3.574, 10.274], [0.807, 6.26, 11.884], [6.418, 3.913, 7.221], [10.377, 4.962, 6.688], [2.784, 7.264, 5.797], [3.996, 4.778, 11.361], [9.994, 7.212, 12.099], [8.643, 5.415, 10.829], [0.805, 2.871, 14.514], [0.256, 6.779, 9.019], [5.14, 1.082, 11.663], [8.386, 4.241, 16.302], [2.973, 2.084, 7.101], [9.451, 7.569, 9.568], [0.846, 8.879, 5.454], [0.445, 4.824, 12.602], [8.918, 4.305, 6.443], [7.251, 2.586, 13.187], [3.546, 0.377, 24.482], [10.165, 7.375, 23.018], [6.032, 2.125, 22.718], [8.556, 5.555, 20.42], [6.029, 5.624, 22.725], [4.705, 9.099, 18.76], [7.49, 2.408, 18.5], [3.983, 6.054, 15.905], [4.662, 7.42, 20.81], [7.295, 8.966, 18.626], [0.78, 9.123, 22.726], [6.598, 8.416, 16.151], [0.778, 5.626, 22.731], [0.601, 7.446, 19.137], [9.978, 1.708, 18.829], [2.252, 2.126, 24.11], [6.39, 0.513, 18.42], [8.794, 3.874, 24.487], [8.755, 2.13, 22.522], [7.44, 7.473, 20.684], [9.904, 0.324, 20.951], [3.508, 2.132, 22.526], [7.436, 0.461, 20.305], [10.165, 3.875, 23.015], [3.478, 2.126, 20.394], [8.01, 0.367, 17.096], [0.87, 0.218, 18.323], [8.77, 2.145, 20.424], [6.03, 9.124, 22.723], [9.924, 9.174, 18.655], [9.839, 3.908, 20.914], [3.506, 9.123, 22.529], [3.543, 3.874, 24.484], [8.752, 5.624, 22.53], [2.251, 5.624, 24.115], [3.361, 9.188, 20.285], [4.914, 2.137, 18.98], [8.621, 9.28, 20.399], [2.251, 9.123, 24.113], [9.083, 2.228, 17.099], [8.794, 0.377, 24.477], [8.792, 7.375, 24.488], [7.5, 9.123, 24.111], [9.964, 7.465, 20.834], [10.168, 0.375, 23.01], [6.353, 3.874, 24.536], [3.503, 5.624, 22.528], [7.502, 2.126, 24.107], [3.543, 7.374, 24.483], [4.918, 0.375, 23.012], [6.355, 0.377, 24.536], [1.103, 3.873, 24.542], [3.241, 5.44, 20.516], [7.5, 5.623, 24.113], [9.188, 7.217, 16.705], [6.032, 3.877, 19.059], [1.105, 0.376, 24.536], [1.102, 7.377, 24.546], [6.352, 7.375, 24.539], [2.322, 3.798, 20.065], [4.484, 0.299, 20.924], [1.963, 8.957, 18.704], [4.914, 3.874, 23.011], [8.754, 9.121, 22.528], [4.784, 3.976, 20.847], [2.286, 0.348, 16.846], [0.78, 2.127, 22.723], [4.915, 7.373, 23.012], [4.049, 8.524, 15.431], [6.03, 7.46, 19.304], [6.96, 5.724, 18.874], [2.137, 7.122, 20.382], [7.409, 3.831, 20.526], [3.103, 5.246, 17.185], [5.978, 1.61, 12.95], [0.57, 5.369, 15.173], [8.917, 9.357, 14.958], [10.487, 0.991, 16.415], [6.594, 6.036, 15.422], [2.198, 0.695, 19.794], [5.294, 7.415, 14.765], [9.506, 0.13, 13.692], [5.241, 0.618, 16.862], [8.476, 1.757, 13.922], [10.079, 5.38, 16.819], [4.306, 5.557, 18.718], [4.532, 2.322, 16.281], [5.923, 8.469, 13.276], [3.408, 1.638, 14.787], [4.702, 6.209, 13.403], [0.949, 0.148, 13.875], [2.984, 3.491, 16.825], [0.039, 3.699, 17.306], [8.238, 8.866, 16.67], [1.714, 1.28, 15.173], [3.903, 9.711, 16.939], [9.758, 5.846, 18.801]]}, "structure_after_r2SCAN": {"cell_angstrom": [10.5, 10.5, 30.0], "elements": "Si Si O O Si O O Si O Si Si Si O O O O Si Si O O O O Si O O O O O Si O Si O O O O O Si O Si O Si O O O O O O O O O Si O Si Si Si Si O Si O O O O O Si Si O O O O O O Si O Hf O Hf O O O O O O O O O Hf O Hf Hf O O O O O O Hf Hf O Hf Hf O O O O O O Hf Hf O Hf Hf Hf O O Hf O Hf O O Hf O Hf O O Hf Hf O Hf O O O O O O Hf O O O O Hf O Hf O O O Nb O O O O O O Nb Nb O O Nb O Mg O O O O O O Nb Nb Mg O", "tags": "0110000100011010001011010101101001010110101110000001011100011110110101012221211111212112122112121111211222211121222122222222121122211122112211111111111111111111111111111", "positions_angstrom": [[4.136, 7.156, 6.653], [6.033, 8.601, 11.592], [7.742, 3.217, 11.713], [8.192, 3.64, 8.972], [0.783, 10.255, 6.305], [3.46, 0.611, 9.338], [5.888, 6.121, 8.872], [3.505, 5.594, 12.644], [10.328, 5.417, 8.25], [1.398, 2.364, 6.799], [1.23, 7.497, 6.224], [6.913, 4.58, 15.563], [7.455, 7.869, 11.221], [1.045, 3.868, 6.375], [2.621, 2.847, 10.393], [9.166, 0.664, 9.17], [3.33, 0.616, 7.73], [4.938, 7.411, 9.269], [6.77, 3.707, 14.199], [4.761, 0.127, 7.191], [9.17, 10.184, 12.022], [5.915, 3.914, 16.675], [5.347, 4.935, 7.85], [3.547, 0.825, 11.85], [4.253, 4.158, 8.759], [4.849, 7.653, 10.886], [7.31, 9.97, 7.406], [1.157, 6.3, 10.259], [8.808, 7.059, 10.961], [4.71, 5.647, 6.534], [8.657, 3.828, 10.51], [0.608, 2.029, 8.18], [0.932, 1.259, 5.67], [1.049, 0.801, 10.497], [3.703, 7.352, 8.212], [2.821, 4.512, 13.671], [5.804, 9.42, 7.475], [5.176, 2.424, 10.626], [1.218, 4.406, 13.904], [8.168, 1.87, 7.025], [10.428, 1.605, 9.603], [9.794, 10.191, 6.902], [1.512, 6.259, 17.431], [5.859, 10.189, 11.2], [2.305, 6.711, 12.454], [0.265, 6.257, 5.781], [1.03, 7.616, 7.854], [5.348, 8.243, 6.407], [2.071, 10.156, 7.324], [5.714, 8.797, 8.978], [7.937, 3.423, 7.398], [10.005, 2.895, 10.509], [8.584, 0.428, 7.649], [2.609, 1.228, 10.573], [4.06, 3.589, 10.268], [0.85, 6.314, 11.851], [6.418, 3.913, 7.221], [10.377, 4.962, 6.688], [2.784, 7.264, 5.797], [4.01, 4.836, 11.299], [10.02, 7.238, 12.077], [8.678, 5.424, 10.825], [0.858, 2.921, 14.398], [0.256, 6.779, 9.019], [5.165, 1.098, 11.636], [8.467, 4.33, 16.124], [2.973, 2.084, 7.101], [9.456, 7.574, 9.554], [0.846, 8.879, 5.454], [0.508, 4.85, 12.509], [8.918, 4.305, 6.443], [7.282, 2.601, 13.132], [3.651, 0.491, 24.285], [10.271, 7.489, 22.821], [6.137, 2.24, 22.521], [8.642, 5.649, 20.237], [6.134, 5.738, 22.528], [4.806, 9.204, 18.576], [7.606, 2.524, 18.299], [4.062, 6.122, 15.768], [4.76, 7.531, 20.618], [7.401, 9.082, 18.474], [0.886, 9.237, 22.529], [6.688, 8.5, 16.032], [0.883, 5.74, 22.534], [0.699, 7.544, 18.94], [10.076, 1.795, 18.629], [2.358, 2.24, 23.913], [6.501, 0.626, 18.244], [8.899, 3.988, 24.29], [8.86, 2.244, 22.326], [7.535, 7.582, 20.514], [10.021, 0.426, 20.749], [3.613, 2.246, 22.329], [7.552, 0.582, 20.118], [10.27, 3.989, 22.818], [3.586, 2.238, 20.202], [8.123, 0.46, 16.93], [0.97, 0.32, 18.151], [8.884, 2.258, 20.221], [6.136, 9.238, 22.526], [10.014, 9.276, 18.452], [9.946, 4.017, 20.713], [3.611, 9.237, 22.332], [3.649, 3.989, 24.288], [8.857, 5.738, 22.333], [2.357, 5.738, 23.918], [3.471, 9.299, 20.094], [5.023, 2.237, 18.797], [8.73, 9.387, 20.207], [2.356, 9.238, 23.916], [9.187, 2.31, 16.894], [8.899, 0.492, 24.28], [8.898, 7.489, 24.291], [7.606, 9.237, 23.914], [10.068, 7.589, 20.634], [10.274, 0.489, 22.813], [6.458, 3.988, 24.339], [3.608, 5.738, 22.331], [7.608, 2.24, 23.91], [3.648, 7.488, 24.286], [5.024, 0.49, 22.815], [6.46, 0.491, 24.339], [1.208, 3.987, 24.345], [3.343, 5.551, 20.324], [7.606, 5.738, 23.916], [9.338, 7.339, 16.584], [6.131, 3.976, 18.882], [1.211, 0.49, 24.339], [1.208, 7.491, 24.349], [6.458, 7.49, 24.342], [2.437, 3.916, 19.843], [4.592, 0.41, 20.728], [2.051, 9.068, 18.557], [5.02, 3.989, 22.814], [8.86, 9.235, 22.331], [4.883, 4.081, 20.664], [2.409, 0.44, 16.688], [0.886, 2.241, 22.526], [5.02, 7.487, 22.815], [4.107, 8.591, 15.314], [6.145, 7.571, 19.128], [7.049, 5.825, 18.712], [2.223, 7.21, 20.188], [7.508, 3.921, 20.345], [3.167, 5.298, 17.028], [6.027, 1.6, 12.918], [0.655, 5.452, 15.042], [9.016, 9.422, 14.802], [10.59, 1.054, 16.237], [6.698, 6.124, 15.294], [2.309, 0.821, 19.599], [5.359, 7.482, 14.669], [9.604, 0.222, 13.574], [5.36, 0.726, 16.684], [8.53, 1.825, 13.888], [10.138, 5.454, 16.669], [4.388, 5.645, 18.53], [4.622, 2.42, 16.108], [5.974, 8.554, 13.21], [3.499, 1.733, 14.622], [4.77, 6.273, 13.308], [1.045, 0.219, 13.71], [3.048, 3.539, 16.67], [0.131, 3.785, 17.161], [8.346, 8.961, 16.515], [1.822, 1.34, 15.016], [4.033, 9.822, 16.767], [9.836, 5.933, 18.631]]}, "run_times": ["melt and quench of 2 cells with the learned potential PET-MAD, 64 runs (169 atoms): 3,470 to 7,090 s each on 4 vCPUs (AMD EPYC, Intel Xeon).", "r²SCAN relaxation, 128 runs (169 atoms): 114 to 1,054 s each on 16 vCPUs (AMD EPYC, Intel Xeon).", "HSE06 single point, 4 runs (169 atoms): 475 to 845 s each on 16 vCPUs (AMD EPYC, Intel Xeon)."]}